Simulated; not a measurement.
{"formula": "ZnScRhO4", "space_group": "Imma", "property": "surface energy and band edges", "of": {"face": "(0 0 1)", "termination": "half a plane of Rh2O4, with Zn at 1.12 Å beneath it as cut"}, "method": {"name": "r²SCAN on a slab, with HSE06 for the band edges that are marked so", "program": "dft", "known_error": "In our tests on ten faces, ionisation energies were on average 0.4 eV off in HSE06 and 0.8 in r²SCAN, and up to 1.1 and 1.7 too low (MgO), and seven faces' affinities 0.3 and 0.4 eV off on average, and up to 0.9 and 1.2; the surface energy is untested."}, "notes": ["The band edges are the crystal's own, and leave out the face's states in the gap.", "The cut leaves half of one plane on each side, and a face that ends in a whole plane can have very different values.", "The cut breaks 15.9 Rh–O (2.07 Å), 5.3 Sc–O (2.12 Å) and 5.3 Zn–O (2.02 Å) bonds per nm², for the two new faces together.", "The slab is bare and stoichiometric. A learned potential (PET-OMat) chose its cut and starting positions, from which r²SCAN relaxed it, with its middle held. A reconstruction may have been missed.", "The remaining notes are on the crystal's structure and ground state.", "The gap of an oxide of Zn, Cd, In or tetravalent Sn in r²SCAN is often half the real one."], "caution": "Some of these results are doubtful; see the notes after them.", "structure": {"cell": {"a": 6.128, "b": 6.156, "c": 8.406}, "sites": [["Zn", "4e", 0, 0.25, 0.6168], ["Sc", "4a", 0, 0, 0], ["Rh", "4c", 0.25, 0.25, 0.25], ["O", "8h", 0, 0.0238, 0.2514], ["O", "8i", 0.2301, 0.25, 0.0042]], "relaxed_in": "r²SCAN", "starting_structure": "a calculated one from the Alexandria database", "slab": {"atoms": 70, "thickness_A": 21.0, "surface_cell": {"a": 6.13, "b": 6.16, "gamma": 90.0}}}, "values": {"surface_energy_J_per_m2": 2.16, "ionisation_energy_eV": 5.92, "electron_affinity_eV": 4.77, "ionisation_energy_hse06_eV": 6.9, "electron_affinity_hse06_eV": 4.26, "gap_at_face_eV": 0.4, "filled_surface_states_above_valence_top_eV": 0.44, "empty_surface_states_below_conduction_bottom_eV": 0.32, "tensile_surface_stress_averaged_over_directions_N_per_m": -0.2, "outer_atoms_move_out_from_slab_middle_A": {"O": {"least": 0.01, "greatest": 0.14}, "Rh": -0.12}}, "ground_state": {"method": "r²SCAN", "program": "dft", "energy_above_hull_meV_per_atom": 5, "magnetic_order": "none"}, "notes_on_the_results": {"notes": ["Another cut of this face, which the learned potential puts about as low or lower, wasn't calculated to the end or failed a check."]}, "run_times": {"this_property": ["The learned potential PET-OMat, first guess at the structure, which DFT may not use (14 atoms): 13 s on 4 vCPUs (AMD EPYC).", "The learned potential PET-OMat, screening and relaxations of candidate slabs, 3 runs (at most 128 atoms): from 2.0 min (1 face) to 9.3 min (12 faces) on 16 vCPUs (Intel Xeon), summing to 14 min.", "r²SCAN single point, 19 runs: from 22 s (28 atoms, 105 k-points) to 17 min (140 atoms, 49 k-points, cell with vacuum) on 16 vCPUs (Intel Xeon), summing to 48 min.", "r²SCAN single point, 5 runs: from 15 s (14 atoms, 96 k-points) to 46 s (42 atoms, 9 k-points, cell with vacuum) on 4 vCPUs (Intel Xeon), summing to 2.3 min.", "r²SCAN relaxation in a fixed cell, 6 runs (cell with vacuum): from 29 s (42 atoms, 9 k-points, 7 steps) to 3.2 min (140 atoms, 12 k-points, 5 steps) on 16 vCPUs (Intel Xeon), summing to 10 min.", "r²SCAN single point with band energies, 3 runs (cell with vacuum): from 2.6 min (70 atoms, 25 k-points, bands at 20 k-points) to 5.9 min (140 atoms, 16 k-points, bands at 16 k-points) on 16 vCPUs (Intel Xeon), summing to 12 min.", "r²SCAN single point with band energies, 2 runs (14 atoms, bands at 1 k-point): 8 s (48 k-points) and 13 s (108 k-points) on 4 vCPUs (Intel Xeon).", "HSE06 single point with band energies (14 atoms, 108 k-points, bands at 1 k-point): 16 s on 16 vCPUs (Intel Xeon).", "HSE06 single point, 3 runs (cell with vacuum): from 2.3 min (42 atoms, 9 k-points) to 7.2 min (84 atoms, 6 k-points) on 16 vCPUs (Intel Xeon), summing to 13 min.", "Together these used 26 vCPU-hours.", "These runs were for 6 cuts of its faces together."]}}